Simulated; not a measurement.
{"formula": "Ba2ZnSbP", "space_group": "P2_1/m", "property": "electric field gradients and quadrupole couplings", "method": {"name": "r²SCAN+rVV10", "program": "dft", "known_error": "In our tests on 74 crystals, 83 quadrupole couplings of various elements lay typically 10% from the measured ones, and within 25% four times in five, though small ones can be far off."}, "notes": ["The gradients are for atoms at rest. Vzz is the tensor's principal value of largest size. A coupling is the size of eQVzz/h, for the isotope's tabulated quadrupole moment Q (Stone, IAEA, INDC(NDS)-0833, 2021). A site's number counts its element's sites in the structure's order.", "Spin–orbit coupling is left out, which can move the gradients at and beside Sb. In our tests it moved some heavy elements' by next to nothing, and Bi's in Bi₂Se₃ by over half.", "The remaining notes are on the crystal's structure and ground state.", "Without spin–orbit coupling, a narrow gap in r²SCAN+rVV10 of a compound of Sb, Te, Hg or Tl can be too wide as well as too narrow."], "caution": "Some of these results are doubtful; see the notes after them.", "structure": {"cell": {"a": 7.73, "b": 4.583, "c": 9.902, "beta": 106.8}, "sites": [["Ba", "2e", 0.1944, 0.25, 0.396], ["Ba", "2e", 0.2333, 0.25, 0.9665], ["Zn", "2e", 0.5196, 0.25, 0.7391], ["Sb", "2e", 0.6732, 0.25, 0.3034], ["P", "2e", 0.8245, 0.25, 0.8259]], "relaxed_in": "r²SCAN+rVV10", "starting_structure": "a calculated one from the Alexandria database"}, "values": {"sites": {"Ba1": {"Vzz_1e21_V_per_m2": 11.3, "asymmetry": 0.01, "isotope": "137Ba", "quadrupole_coupling_size_MHz": 64.8, "highest_NQR_line_MHz": 32.4}, "Ba2": {"Vzz_1e21_V_per_m2": 5.24, "asymmetry": 0.25, "isotope": "137Ba", "quadrupole_coupling_size_MHz": 29.9, "highest_NQR_line_MHz": 15.1}, "Zn": {"Vzz_1e21_V_per_m2": 11.4, "asymmetry": 0.58, "isotope": "67Zn", "quadrupole_coupling_size_MHz": 33.7, "highest_NQR_line_MHz": 9.56}, "Sb": {"Vzz_1e21_V_per_m2": 10.9, "asymmetry": 0.78, "Vzz_axis": "along b", "isotope": "121Sb", "quadrupole_coupling_size_MHz": 143, "highest_NQR_line_MHz": 39.3}, "P": {"Vzz_1e21_V_per_m2": -3.63, "asymmetry": 0.92}}}, "ground_state": {"method": "r²SCAN+rVV10", "program": "dft", "energy_above_hull_meV_per_atom": 8, "magnetic_order": "none"}, "notes_on_the_results": {"notes": ["By Löwdin's projections, Sb's p orbital along the axis of Vzz holds 1.35 electrons, and the two across it 1.42 each on average. These counts move charge from anions to cations, so they compare only between sites with like neighbours, and to about 0.03 electron. In our tests an imbalance of under 0.2 electron followed the gradient poorly.", "Where the asymmetry is near 1, Vzz's sign and axis say little."]}, "run_times": {"this_property": ["r²SCAN+rVV10 single point with electric field gradients (10 atoms, 120 k-points): 9 s on 16 vCPUs (AMD EPYC).", "r²SCAN+rVV10 single point (10 atoms, 120 k-points): 14 s on 16 vCPUs (AMD EPYC).", "Together these used 6.1 vCPU-minutes."]}}